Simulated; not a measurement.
{"formula": "TaPd2", "space_group": "Immm", "property": "Raman spectrum", "method": {"name": "harmonic modes at Γ, from force constants by perturbation theory in r²SCAN", "program": "The DFT code, with our own scripts for the modes and their symmetries", "known_error": "In our tests on 8 metals, half of 23 measured Raman lines were met within 2.1%, but three were 13 to 15% off."}, "notes": ["The lines' areas aren't calculated.", "The k-points can move a metal's low modes far: in our tests a denser mesh raised one by half in one metal, and made a large imaginary one real in another.", "The values leave out spin–orbit coupling."], "caution": "Some of these results are doubtful; see the notes after them.", "structure": {"cell": {"a": 2.881, "b": 3.83, "c": 8.447}, "sites": [["Ta", "2a", 0, 0, 0], ["Pd", "4i", 0, 0, 0.335]], "relaxed_in": "r²SCAN", "starting_structure": "a measured one from the Crystallography Open Database"}, "values": {"lines_allowed_by_symmetry": 3, "strongest_line_cm-1": null, "strongest_line_percent_of_area": null, "strongest_line_efficiency_1e-9_per_cm_per_sr": null, "total_efficiency_1e-9_per_cm_per_sr": null, "lines": [{"frequency_cm-1": 144, "symmetry": "B2g", "kinetic_energy_and_motion": "Pd 100%"}, {"frequency_cm-1": 184, "symmetry": "B3g", "kinetic_energy_and_motion": "Pd 100%"}, {"frequency_cm-1": 206, "symmetry": "Ag", "kinetic_energy_and_motion": "Pd 100%"}], "optical_modes_by_where_symmetry_allows_them": {"Raman": "Ag + B2g + B3g", "infrared": "B1u + B2u + B3u"}}, "ground_state": {"method": "r²SCAN", "program": "dft", "energy_above_hull_meV_per_atom": 0, "magnetic_order": "none"}, "notes_on_the_results": {"notes": ["In r²SCAN the crystal has no gap, so any laser would be in resonance.", "A separate calculation of its harmonic spectrum, by frozen waves, found no imaginary mode at its own wavevectors.", "The remaining notes are on the crystal's structure and ground state.", "Learned potentials relaxed some other structures of this formula and put them higher, and DFT didn't calculate them, so one may still be lower."]}, "run_times": {"this_property": ["r²SCAN DFPT Γ-point phonons with their ground state (3 atoms, 4,608 k-points): 2.1 min on 16 vCPUs (AMD EPYC)."]}}